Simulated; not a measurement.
{"formula": "Ga8SbAs7", "space_group": "F-43m", "property": "point defect", "of": {"defect": "As vacancy", "site": ["As", "24g", 0.0001, 0.25, 0.25]}, "method": {"name": "HSE06 supercell at one k-point, with the atoms relaxed from where r²SCAN left them after a search in PBEsol, and corrected for its size, with r²SCAN's changes of energy in a larger supercell of 128 atoms", "program": "VASP 6.6.1, with our DFT code for the band gap and the permittivities, and pydefect 0.10.1 for the correction", "known_error": "Seven anion vacancies' levels were 0.5 eV from measured ones on average; those tests had no larger supercell and no relaxation in the hybrid."}, "notes": ["An element's sites are numbered in the order in which the structure lists them.", "A shallow level's depth isn't the hybrid's own, since the model takes its mass and permittivity from the study in r²SCAN.", "The remaining notes are on the crystal's structure and ground state.", "With spin–orbit coupling a gap in r²SCAN is usually too narrow, so it needn't be nearer the real one than the gap without."], "caution": "Some of these results are doubtful; see the notes after them.", "structure": {"cell": {"a": 11.455}, "sites": [["Ga", "16e", 0.1295, 0.1295, 0.1295], ["Ga", "16e", 0.6247, 0.6247, 0.6247], ["Sb", "4a", 0, 0, 0], ["As", "4b", 0.5, 0.5, 0.5], ["As", "24g", 0.0001, 0.25, 0.25]], "relaxed_in": "r²SCAN", "starting_structure": "an ordered model of a disordered alloy, made by putting other elements into a structure from the Materials Project or the Crystallography Open Database and relaxing it with the learned potential PET-OMat"}, "values": {"host_band_gap_eV": 0.91, "stable_charges": [1, 0], "further_charges_may_be_stable": true, "transition_levels": [{"charges": "+1/0", "above_valence_band_eV": 0.91, "below_conduction_band_eV": 0.0, "kind": "shallow donor"}]}, "ground_state": {"method": "r²SCAN", "program": "our DFT code", "energy_above_hull_meV_per_atom": 18, "magnetic_order": "none"}, "notes_on_the_results": {"notes": ["Charges from +3 to +1 were calculated, in a supercell of 64 atoms whose images lie 11.5 Å apart. There, at one mean-value k-point, away from Γ, VASP relaxed twelve defect structures with PBEsol, and then, with r²SCAN, the best at each charge that the defect held. A relaxation stops, often at its first step in the second functional, once it is predicted to gain under 4 meV more in the first or 8 meV in the second, and that gain is counted. One that runs out of steps may have up to 50 meV left. The size correction (after Kumagai and Oba) uses a static permittivity of 13.2, from our DFT code's perturbation theory with r²SCAN. That functional gives this crystal a direct gap of only 0.55 eV, so the permittivity is a rough one, from a coarse k-mesh that avoids the points of high symmetry. Each of two sites of As had its own search through the charges. The numbers here are for the site As2, on which the defect costs least in r²SCAN, to within 0.1 eV, in mid-gap.", "VASP then relaxed the perfect cell and one of the defect's structures in HSE06, on the same lattice. The perfect cell's atoms hardly moved. The valence-band top is the perfect cell's highest level, moved by r²SCAN's step from its k-point to the true top, and the gap of 0.9 eV is HSE06's by our DFT code. These values leave out spin–orbit coupling, which narrows the ground state's gap by 0.14 eV.", "With r²SCAN, VASP also relaxed the states that are stable or nearly so in a larger supercell, of 128 atoms whose images lie 16.2 Å apart, and corrected them likewise. That changed their energies by +0.09 eV at +1. HSE06 wasn't run in that cell, and its energies at those charges are given the same changes.", "As the Fermi level rises through the gap, the defect's charge seems to go from +1 to 0. (+1/0) is shallow: no supercell had that charge, and a hydrogen-like model with a calculated band mass of 0.07 free-electron masses binds it by under 0.01 eV. No negative state was found to be stable in the gap.", "Counting from the valence-band top, the study from r²SCAN's energies, in the same gap, has (+1/0) shallow, under 0.01 eV from the conduction-band bottom by a hydrogen-like model.", "At a charge of +1, its 4 nearest Ga (at first 2.45 to 2.48 Å away) move by up to 0.6 Å outwards and 0.4 Å inwards.", "The defect's own relaxation in HSE06 gained 0.01 eV at +1.", "No run was made at a charge of 0, so a deeper state there isn't ruled out. No run was made at a negative charge, since the search stops where PBEsol shows no level of the defect's own for more electrons, so such a state isn't ruled out.", "The levels on the other site are only for information, and are from r²SCAN's energies in the first supercell, counted from HSE06's valence-band top. On As1 it costs 0.67 eV more in mid-gap, and has (+1/0) not settled. So a lower state on another site may have been missed.", "The study in r²SCAN has these doubts, which the hybrid hasn't tested. A separate search, for the crystal's doping limits, found this defect lower in the first supercell, with a formation energy at the valence-band top of 2.82 eV at a charge of −1 and 3.91 eV at −2, though perhaps on another site. So a stable charge or a level may be missing or wrong here.", "The remaining notes are on the crystal's structure and ground state.", "Without spin–orbit coupling, a narrow gap in r²SCAN of a compound of Sb, Te, Hg or Tl can be too wide as well as too narrow."]}, "run_times": {"this_property": ["Our DFT code, r²SCAN single point (16 atoms, 3×3×3 k-mesh): 9 s on 4 vCPUs (Intel Xeon Platinum 8488C).", "Our DFT code, HSE06 single point (16 atoms, 4×4×4 k-mesh): 40 s on 16 vCPUs (AMD EPYC).", "Our DFT code, r²SCAN single point with band energies (16 atoms, 4×4×4 k-mesh, bands at 4 k-points): 15 s on 4 vCPUs (Intel Xeon 6975P-C).", "Our DFT code, r²SCAN DFPT permittivity and Born charges with their ground state (16 atoms, 3×3×3 k-mesh): 7.4 min on 4 vCPUs (Intel Xeon Platinum 8175M).", "Our DFT code, r²SCAN DFPT Γ-point phonons with their ground state (16 atoms, 3×3×3 k-mesh): 15 min on 16 vCPUs (AMD EPYC).", "pydefect, finite-size charge corrections, 16 runs: 2 to 4 s each on 4 vCPUs (AMD EPYC), summing to 47 s.", "Its runs, timed or not, include those on the perfect crystal, and the semilocal search for the defect's structures."]}}